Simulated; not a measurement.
{"material": "amorphous Al₀.₅Hf₀.₅O₁.₀₇N₀.₄₆ on 4H-SiC", "family": "amorphous insulators on GaN and silicon carbide", "design": {"channel": "4H-SiC", "host": "Hf", "guest": "Al", "share": 0.5, "nitrogen": 0.3}, "what": "one cell of amorphous Al₀.₅Hf₀.₅O₁.₀₇N₀.₄₆", "formula": "Al22Hf22N20O47", "method": "Quenched from the melt with the learned potential PET-MAD, which also gave the vibrations, and relaxed with its cell in r²SCAN (our DFT code). The gap with vibrations is from one snapshot, so its difference from the gap at rest is noisy. A gap is at Γ. It passes over one filled level for every 20 anions, and up to as many empty ones that are spread over fewer than ten atoms. The optical permittivity is from r²SCAN in VASP.", "check_against_measurements": {"summary": "Barriers for holes were compared with 18 photoemission values from three groups, mostly of simple oxides on GaN. A change of insulator within one group's values was 0.63 eV off, against 1.03 eV for predicting no change, but among the metal oxides alone it was hardly better than predicting no change. Barriers for electrons failed the same check (1.6 eV off, no better than no change), and oxynitrides, the interface's own dipole and the other properties are unchecked.", "properties": {"barrier for holes": {"bar": "missed, with an error in a change of 0.63 eV, where 0.5 was allowed and predicting no change gives 1.03", "least_change_taken_as_resolved": "0.65 eV"}}, "failed": {"barrier for electrons": "an error in a change of 1.63 eV, against a bar of 0.50 and 1.60 for predicting no change"}}, "known_limit": "Against 12 measured cases on GaN and SiC, ten of this method's conduction edges were within about 0.8 eV, as often high as low. MgO's was about 3 eV too low, and that of an oxide of Al and Ti 1.5 eV too high. So a change in the barrier for electrons between insulators was no better than predicting none.", "caveats": ["By our own rule, a cell is partly crystallised if its cations' strongest Bragg peak is over half a perfect crystal's. Glassy ones have 0.15 to 0.4 of it, and some lie between.", "The hybrid's gaps of these glasses can miss those of real films by about 2 eV either way. Silica's is 9.9 eV against a measured 8.9 (Afanas'ev and Stesmans, 2000), and MgO's barriers on GaN are 2.3 eV for holes and 0.1 for electrons, against a measured 1.2 and 2.8 (Supardan and colleagues, 2019)."], "quench_ps": 14.1, "partly_crystallised": false, "density_g_cm3": 6.701, "optical_permittivity_zz": 4.094, "gap_ev": {"r2scan": 3.643, "hse06": 4.476, "dielectric_dependent_pbe0": 5.164, "dielectric_dependent_pbe0_with_vibrations": 4.872}, "cations": {"Al": {"anions_around": 4.5, "median_bond_angstrom": 1.844}, "Hf": {"anions_around": 5.909, "median_bond_angstrom": 2.116}}, "largest_force_left_ev_angstrom": 0.05, "structure_from_learned_potential": {"lattice_angstrom": [[11.122, 0.0, 0.0], [0.0, 11.122, 0.0], [0.0, 0.0, 11.122]], "sites_fractional": [["Hf", 0.7203, 0.4962, 0.7874], ["O", 0.5116, 0.597, 0.3589], ["O", 0.2651, 0.6057, 0.4684], ["Hf", 0.4688, 0.3731, 0.2828], ["Al", 0.9172, 0.138, 0.3802], ["Hf", 0.0292, 0.8355, 0.8465], ["O", 0.4001, 0.06, 0.5367], ["Al", 0.3356, 0.7651, 0.044], ["Al", 0.6887, 0.8434, 0.1159], ["O", 0.2856, 0.9909, 0.7285], ["Al", 0.1995, 0.5059, 0.3595], ["O", 0.2969, 0.9378, 0.0147], ["Hf", 0.9802, 0.9462, 0.1482], ["Al", 0.4924, 0.6958, 0.2364], ["Al", 0.5031, 0.5002, 0.0086], ["Al", 0.5603, 0.0101, 0.5742], ["O", 0.8691, 0.2648, 0.481], ["Hf", 0.2429, 0.8801, 0.3117], ["Al", 0.6132, 0.771, 0.6065], ["O", 0.2809, 0.2562, 0.4098], ["O", 0.2065, 0.6643, 0.0577], ["O", 0.1052, 0.579, 0.2516], ["N", 0.6181, 0.9143, 0.9747], ["Hf", 0.9553, 0.4631, 0.236], ["O", 0.3228, 0.0378, 0.2908], ["O", 0.6173, 0.79, 0.2482], ["Al", 0.9849, 0.2328, 0.1009], ["N", 0.318, 0.4697, 0.2479], ["O", 0.5173, 0.6252, 0.6025], ["N", 0.7146, 0.3336, 0.8659], ["O", 0.5747, 0.0584, 0.1895], ["O", 0.8536, 0.3542, 0.124], ["N", 0.4206, 0.7707, 0.8975], ["Hf", 0.399, 0.2404, 0.5517], ["Hf", 0.4093, 0.6325, 0.7595], ["Hf", 0.2041, 0.1961, 0.245], ["O", 0.944, 0.3815, 0.7113], ["O", 0.3152, 0.7652, 0.6766], ["N", 0.3592, 0.4116, 0.9763], ["O", 0.2363, 0.8549, 0.4859], ["Al", 0.1625, 0.1012, 0.7433], ["O", 0.5106, 0.2145, 0.3775], ["O", 0.0238, 0.5797, 0.6132], ["N", 0.083, 0.8366, 0.2444], ["Hf", 0.4111, 0.9588, 0.8637], ["Hf", 0.8973, 0.2216, 0.7921], ["O", 0.7217, 0.1584, 0.0569], ["O", 0.1257, 0.4316, 0.9137], ["Hf", 0.2751, 0.3612, 0.8166], ["O", 0.4327, 0.2943, 0.73], ["Al", 0.4789, 0.0705, 0.3145], ["N", 0.973, 0.8047, 0.02], ["O", 0.7152, 0.7114, 0.0269], ["Al", 0.5858, 0.728, 0.9203], ["N", 0.857, 0.5258, 0.3805], ["O", 0.1055, 0.9893, 0.8703], ["Hf", 0.1649, 0.7015, 0.6082], ["N", 0.8674, 0.585, 0.859], ["O", 0.4898, 0.8596, 0.5737], ["N", 0.4823, 0.1479, 0.9448], ["O", 0.045, 0.8396, 0.6378], ["N", 0.0982, 0.3399, 0.1675], ["N", 0.7213, 0.9337, 0.5942], ["Al", 0.3412, 0.9124, 0.5957], ["N", 0.7978, 0.9306, 0.2035], ["N", 0.2771, 0.517, 0.7219], ["O", 0.7442, 0.133, 0.3534], ["O", 0.4769, 0.6381, 0.089], ["O", 0.9097, 0.1369, 0.2134], ["Al", 0.5897, 0.066, 0.0343], ["Hf", 0.5808, 0.2019, 0.79], ["Al", 0.1433, 0.2599, 0.4913], ["Hf", 0.9183, 0.9648, 0.6145], ["N", 0.1113, 0.0893, 0.1218], ["O", 0.7035, 0.7328, 0.476], ["Al", 0.4405, 0.2764, 0.0389], ["Hf", 0.0295, 0.5273, 0.7954], ["O", 0.4471, 0.4092, 0.4838], ["Al", 0.1904, 0.0587, 0.9845], ["O", 0.575, 0.9837, 0.4077], ["Al", 0.8646, 0.6715, 0.9983], ["O", 0.6442, 0.762, 0.765], ["O", 0.8746, 0.896, 0.7881], ["O", 0.2172, 0.2329, 0.6354], ["Al", 0.0696, 0.7028, 0.1434], ["Hf", 0.6985, 0.9396, 0.7937], ["O", 0.3715, 0.2383, 0.1761], ["Al", 0.7492, 0.0915, 0.1996], ["O", 0.3604, 0.7852, 0.2129], ["N", 0.5684, 0.3746, 0.1017], ["Hf", 0.2174, 0.4732, 0.0921], ["O", 0.5927, 0.1914, 0.5928], ["O", 0.0777, 0.1541, 0.3901], ["O", 0.6478, 0.4004, 0.3491], ["O", 0.9607, 0.2073, 0.9493], ["Hf", 0.7286, 0.8978, 0.3898], ["O", 0.7296, 0.4642, 0.5932], ["O", 0.9, 0.9838, 0.4324], ["O", 0.9396, 0.5982, 0.1165], ["Al", 0.7186, 0.3199, 0.0392], ["Hf", 0.9371, 0.4425, 0.5269], ["Al", 0.4186, 0.5638, 0.4896], ["N", 0.5649, 0.5623, 0.8669], ["N", 0.0032, 0.112, 0.6817], ["O", 0.2244, 0.1783, 0.8771], ["Hf", 0.6854, 0.2638, 0.4562], ["O", 0.753, 0.1151, 0.7829], ["N", 0.0856, 0.4059, 0.4333], ["N", 0.5385, 0.0206, 0.7465], ["O", 0.1182, 0.6877, 0.7989], ["Hf", 0.691, 0.5547, 0.4393]]}, "structure_after_r2scan": {"lattice_angstrom": [[11.147, -0.058, -0.006], [-0.058, 11.151, -0.025], [-0.006, -0.025, 11.069]], "sites_fractional": [["Hf", 0.7203, 0.4975, 0.7872], ["O", 0.5125, 0.5946, 0.3572], ["O", 0.2671, 0.6052, 0.4687], ["Hf", 0.4694, 0.3729, 0.2819], ["Al", 0.9169, 0.1382, 0.3813], ["Hf", 0.0262, 0.8349, 0.8455], ["O", 0.3996, 0.0599, 0.5377], ["Al", 0.3352, 0.7663, 0.0439], ["Al", 0.6884, 0.8439, 0.116], ["O", 0.2841, 0.9914, 0.7283], ["Al", 0.2002, 0.505, 0.3601], ["O", 0.2953, 0.9377, 0.0147], ["Hf", 0.9805, 0.946, 0.1497], ["Al", 0.492, 0.695, 0.2367], ["Al", 0.504, 0.4999, 0.0098], ["Al", 0.5587, 0.0094, 0.5737], ["O", 0.8687, 0.2652, 0.4801], ["Hf", 0.244, 0.8805, 0.3111], ["Al", 0.6135, 0.7725, 0.6047], ["O", 0.2801, 0.2564, 0.4111], ["O", 0.2063, 0.6653, 0.057], ["O", 0.1081, 0.5782, 0.2504], ["N", 0.6195, 0.9142, 0.9742], ["Hf", 0.9568, 0.4624, 0.236], ["O", 0.322, 0.0385, 0.2909], ["O", 0.6162, 0.7911, 0.2484], ["Al", 0.9863, 0.2322, 0.1004], ["N", 0.318, 0.4667, 0.2492], ["O", 0.5171, 0.6261, 0.6015], ["N", 0.7146, 0.3353, 0.8661], ["O", 0.5752, 0.0569, 0.1892], ["O", 0.8542, 0.3544, 0.1243], ["N", 0.4227, 0.7724, 0.8997], ["Hf", 0.3987, 0.24, 0.5519], ["Hf", 0.4108, 0.6347, 0.7586], ["Hf", 0.2042, 0.1988, 0.2453], ["O", 0.942, 0.383, 0.7125], ["O", 0.3138, 0.7663, 0.6791], ["N", 0.36, 0.4097, 0.9773], ["O", 0.2363, 0.8538, 0.4855], ["Al", 0.1619, 0.1009, 0.744], ["O", 0.51, 0.2142, 0.3768], ["O", 0.0267, 0.5787, 0.6133], ["N", 0.0836, 0.8367, 0.2446], ["Hf", 0.41, 0.9596, 0.8637], ["Hf", 0.8967, 0.2222, 0.7915], ["O", 0.7211, 0.1592, 0.0576], ["O", 0.1274, 0.4322, 0.9121], ["Hf", 0.276, 0.3622, 0.8167], ["O", 0.4333, 0.2927, 0.7308], ["Al", 0.4782, 0.0703, 0.3131], ["N", 0.9731, 0.8048, 0.0211], ["O", 0.7153, 0.7118, 0.0283], ["Al", 0.5873, 0.7288, 0.9205], ["N", 0.8589, 0.5266, 0.3814], ["O", 0.1039, 0.9878, 0.8706], ["Hf", 0.1648, 0.7029, 0.6076], ["N", 0.8681, 0.5865, 0.8591], ["O", 0.4882, 0.8588, 0.5758], ["N", 0.4828, 0.1461, 0.9446], ["O", 0.0442, 0.84, 0.6359], ["N", 0.0992, 0.3403, 0.1651], ["N", 0.7188, 0.9329, 0.5919], ["Al", 0.3407, 0.9124, 0.596], ["N", 0.7984, 0.9315, 0.2024], ["N", 0.281, 0.5169, 0.7212], ["O", 0.7428, 0.1298, 0.3548], ["O", 0.4762, 0.6363, 0.0901], ["O", 0.9093, 0.1391, 0.2141], ["Al", 0.5902, 0.0655, 0.0341], ["Hf", 0.5805, 0.2016, 0.7898], ["Al", 0.1423, 0.26, 0.4919], ["Hf", 0.9183, 0.9637, 0.6138], ["N", 0.1095, 0.0904, 0.1222], ["O", 0.7025, 0.7324, 0.4738], ["Al", 0.441, 0.2752, 0.0383], ["Hf", 0.0293, 0.5279, 0.7964], ["O", 0.4483, 0.4084, 0.4842], ["Al", 0.1892, 0.0581, 0.9851], ["O", 0.5706, 0.9825, 0.4072], ["Al", 0.8641, 0.6718, 0.0001], ["O", 0.6445, 0.7619, 0.764], ["O", 0.8729, 0.8964, 0.7871], ["O", 0.2167, 0.2336, 0.6364], ["Al", 0.0701, 0.7021, 0.144], ["Hf", 0.6977, 0.9402, 0.7944], ["O", 0.3721, 0.2373, 0.1757], ["Al", 0.7502, 0.0916, 0.1995], ["O", 0.361, 0.7851, 0.2141], ["N", 0.5688, 0.3742, 0.1016], ["Hf", 0.2186, 0.4741, 0.0928], ["O", 0.594, 0.1915, 0.5927], ["O", 0.0772, 0.1541, 0.3896], ["O", 0.6486, 0.3992, 0.3486], ["O", 0.9597, 0.2069, 0.9482], ["Hf", 0.7251, 0.8994, 0.3899], ["O", 0.7304, 0.4661, 0.5938], ["O", 0.8995, 0.9844, 0.4319], ["O", 0.9401, 0.5981, 0.1173], ["Al", 0.7189, 0.32, 0.0395], ["Hf", 0.9383, 0.4433, 0.5266], ["Al", 0.4197, 0.5621, 0.4888], ["N", 0.5664, 0.5626, 0.8681], ["N", 0.003, 0.1122, 0.6813], ["O", 0.2248, 0.1773, 0.8781], ["Hf", 0.6848, 0.2627, 0.4547], ["O", 0.7527, 0.1158, 0.783], ["N", 0.0851, 0.4047, 0.4317], ["N", 0.5383, 0.0205, 0.7463], ["O", 0.1166, 0.6889, 0.7986], ["Hf", 0.6928, 0.5541, 0.4391]]}, "run_times": ["r²SCAN and HSE06 on the channel's crystal in our DFT code (8 atoms): 8 s on 16 vCPUs (Intel Xeon).", "melt, quench and vibrations of the glass with PET-MAD, 6 runs (111 atoms): 2,237 to 5,123 s each on 4 vCPUs (AMD EPYC).", "r²SCAN relaxation of the glass in our DFT code, 6 runs (111 atoms): 168 to 415 s each on 16 vCPUs (AMD EPYC, Intel Xeon).", "levels of the glass in our DFT code, once with HSE06 and twice with dielectric-dependent PBE0, 6 runs (111 atoms): 306 to 1,129 s each on 16 vCPUs (AMD EPYC, Intel Xeon).", "melt and quench of the insulator on the channel with PET-MAD, 10 runs (284 atoms): 829 to 1,702 s each on 16 vCPUs (AMD EPYC, Intel Xeon).", "r²SCAN relaxation of the stack in our DFT code, 10 runs (380 atoms): 217 to 517 s each on 16 vCPUs (Intel Xeon)."]}